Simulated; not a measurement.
{"formula": "CaCuRhO4", "space_group": "Imma", "property": "surface energy and work function", "of": {"face": "(1 1 0)", "termination": "half a plane of Ca, with 2 O at 0.85 Å beneath it as cut"}, "method": {"name": "r²SCAN on a slab", "program": "dft", "known_error": "In our r²SCAN tests on four faces of Fe and Ni, work functions were 0.25 to 1.0 eV too low, and Fe's mean surface energy matched measurement; other magnets' are untested."}, "notes": ["The slab was started in the crystal's magnetic order, and no other was tried at the face.", "The surface stress is rough: in our test on one face of a metal, it went from 0.8 to 1.9 N/m with the mesh and the thickness.", "The moments are sizes, for each element's outermost atoms, however deep those lie. Each is within a sphere whose radius is about 0.4 of its atom's shortest bond, so a change in that bond at the face changes the value by that alone.", "The cut leaves half of one plane on each side, and a face that ends in a whole plane can have very different values.", "The cut breaks 7.8 Ca–O (2.18 to 2.74 Å), 5.2 Cu–O (1.94 Å) and 5.2 Rh–O (2.04 Å) bonds per nm², for the two new faces together.", "The slab is bare and stoichiometric. A learned potential (PET-OMat) chose its cut and starting positions, from which r²SCAN relaxed it, with its middle held. A reconstruction may have been missed, and no other thickness was tried.", "The remaining notes are on the crystal's structure and ground state.", "r²SCAN binds monovalent Cu in oxides too weakly against divalent Cu and the metal, by about 0.1 eV for each Cu atom in our test against measurement. So it makes Cu₂O unstable against CuO and Cu, though the real one is stable.", "Without a U, r²SCAN can turn an insulating oxide or halide with moments into a metal.", "r²SCAN can give a metal moments that are too large, or that the real one lacks, and can choose the wrong order."], "caution": "The crystal's structure or ground state is in some doubt; see the notes after the results.", "values": {"surface_energy_J_per_m2": 1.12, "work_function_eV": 3.9, "tensile_surface_stress_averaged_over_directions_N_per_m": 0.7, "outer_atoms_move_out_from_slab_middle_A": {"Ca": -0.06}, "moment_within_spheres_of_topmost_atoms_μB": {"Cu": 0.51}, "their_moment_within_spheres_in_the_crystal_μB": {"Cu": 0.37}}, "structure": {"cell": {"a": 6.063, "b": 6.454, "c": 8.726}, "sites": [["Ca", "4e", 0, 0.25, 0.6777], ["Cu", "4c", 0.25, 0.25, 0.25], ["Rh", "4a", 0, 0, 0], ["O", "8h", 0, 0.0664, 0.2223], ["O", "8i", 0.1989, 0.25, 0.9598]], "relaxed_in": "r²SCAN", "starting_structure": "a calculated one from the Alexandria database", "slab": {"atoms": 84, "thickness_A": 13.3, "surface_cell": {"a": 8.73, "b": 8.85, "gamma": 90.0}}}, "ground_state": {"method": "r²SCAN", "program": "dft", "energy_above_hull_meV_per_atom": 106, "magnetic_order": "ferrimagnetic"}, "notes_on_the_results": {"notes": ["Another cut of this face gives 1.21 J/m², as the mean of its two sides.", "The remaining notes are on the crystal's structure and ground state.", "The ground state leaves out spin–orbit coupling, which is strong on Rh, and can change or remove the moments, and with them the order and any gap."]}, "run_times": {"this_property": ["The learned potential PET-OMat, first guess at the structure, which DFT may not use (14 atoms): 9 s on 4 vCPUs (AMD EPYC).", "The learned potential PET-OMat, screening and relaxations of candidate slabs, 3 runs (at most 96 atoms): from 2.0 min (1 face) to 7.1 min (12 faces) on 16 vCPUs (AMD EPYC), summing to 11 min.", "r²SCAN relaxation in a fixed cell, 6 runs (spin-polarised, cell with vacuum): from 2.4 min (28 atoms, 36 k-points, 6 steps) to 11 min (56 atoms, 24 k-points, 8 steps) on 16 vCPUs (Intel Xeon), summing to 46 min.", "r²SCAN single point, 12 runs (spin-polarised): from 80 s (14 atoms, 1,134 k-points) to 17 min (56 atoms, 54 k-points, cell with vacuum) on 16 vCPUs (Intel Xeon), summing to 77 min.", "Together these used 36 vCPU-hours.", "These runs were for 6 cuts of its faces together."]}}